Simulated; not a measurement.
{"formula": "Li2PuSbS4", "space_group": "P2/m", "property": "magnetic ground state among collinear orders", "method": {"name": "r²SCAN", "program": "dft", "known_error": "On compounds of Ce, Yb and the actinides in our tests, it told rightly whether a magnet has a net moment or is an antiferromagnet in 29 of 41, and gave moments to 30 of 43 that have no magnetic order."}, "notes": ["The moments are spins alone, and a site's is that within a sphere whose radius is about 0.4 of its atom's shortest bond.", "A label such as S1 counts that element's sites, in the structure's order.", "The values with spin–orbit coupling rest on a further run, with no atom moved and the spins started along c. All the others leave it out. A small change in an actinide's spin doesn't show that the coupling matters little.", "A partly filled 5f shell has several states in r²SCAN, and a calculation can end in one that is up to 0.1 eV per atom above the lowest, with another gap and another ranking of the magnetic orders.", "The moments on plutonium are the spins alone, without the orbital moment, which opposes the spin and is usually as large or larger. The real moments on plutonium, and their order, may be quite different, or they may vanish. With five 5f electrons plutonium's real moment is about 1 μB at most, and with six it is zero, so a larger spin here doesn't mean a larger real moment.", "r²SCAN puts the filled 5f levels of plutonium too high and the empty ones too low, so the real gap may be much wider than r²SCAN's."], "caution": "Some of these results are doubtful; see the notes after them.", "structure": {"cell": {"a": 6.599, "b": 3.963, "c": 6.878, "beta": 110.62}, "sites": [["Li", "1a", 0, 0, 0], ["Li", "1f", 0, 0.5, 0.5], ["Pu", "1e", 0.5, 0.5, 0], ["Sb", "1g", 0.5, 0, 0.5], ["S", "2m", 0.2462, 0, 0.7438], ["S", "2n", 0.2464, 0.5, 0.25]], "relaxed_in": "r²SCAN", "starting_structure": "a calculated one from the Alexandria database"}, "values": {"magnetic_order": "antiferromagnetic", "kind_of_order_is_decided_in_this_method": true, "net_moment_μB_per_formula_unit": 0.0, "site_moments_μB": {"Pu": [4.7, -4.7], "S1": [0.04, -0.04, 0.0]}, "with_spin_orbit": {"sizes_of_spin_moments_μB": {"Pu": 4.52}}, "without_it_on_the_same_k_points": {"sizes_of_spin_moments_μB": {"Pu": 4.7}}}, "ground_state": {"method": "r²SCAN", "program": "dft", "energy_above_hull_meV_per_atom": 40}, "notes_on_the_results": {"notes": ["By their coarse meshes of k-points, the list's energies can be several meV off.", "Spins are opposed in half of the Pu–Pu pairs at 3.96 Å. The spins form (1 1 −2) layers 2.6 Å apart, two up and two down.", "This is the lowest state found from 11 collinear starts. The list's distances and energies, per Pu, are from rougher runs with fewer k-points, on the structure relaxed from parallel spins. With the two compared states relaxed and with the full k-points, this state lies 9.5 meV per Pu below parallel spins. The list leaves out further states, from −15.0 up."]}}